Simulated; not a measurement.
{"series": "Exchange of NEt2 in M(NEt2)2 with H2O, in the gas", "what_changes": "the central atom, M", "about": "These values are gathered from the members' own records, and the series may have further members that aren't given here. A pair of members is compared in the methods that have both. The methods disagree on it if two put it in opposite orders, each by more than any stated margin, and it's otherwise too close to tell if one is within that margin. Signs are counted likewise. A percentage is null where the mean size is within the margin. Agreement between methods doesn't show that they're right.", "quantities": [{"quantity": "the reaction's enthalpy at 298 K, in kJ/mol", "methods_and_checks": ["Single points, in Gaussian bases, on PBE0-D3(BJ) structures, with shared vibrational and spin–orbit terms. CCSD(T) is in a triple-zeta basis, with MP2's correction to quadruple zeta. A member may never have been made. The check that follows covers only the members that are marked as within it. On 30 measured exchange enthalpies (nearly all the mean, per ligand, of replacing all of a centre's halides, methyls or hydrides with HF or water), ωB97M-V is off by a mean of 5 kJ/mol (11%), and passes the marks that were set beforehand."], "members": [{"member": "Mg(NEt2)2", "ωB97M-V": -55.2, "PBE0-D3(BJ)": -49.1, "r²SCAN-D4": -54.7, "ωB97M(2)": -54.6, "CCSD(T)": -53.6}, {"member": "Zn(NEt2)2", "ωB97M-V": -16.5, "PBE0-D3(BJ)": -14.9, "r²SCAN-D4": -16.2, "ωB97M(2)": -15.2, "CCSD(T)": -6.7}, {"member": "Se(NEt2)2", "ωB97M-V": 19.6, "PBE0-D3(BJ)": 19.5, "r²SCAN-D4": 14.8, "ωB97M(2)": 21.6, "CCSD(T)": 28.9}, {"member": "Te(NEt2)2", "ωB97M-V": -1.2, "PBE0-D3(BJ)": 1.1, "r²SCAN-D4": -5.8, "ωB97M(2)": 1.1, "CCSD(T)": 8.0}], "agreement": {"margin": 4.0, "all methods": {"on_each_member's_sign": {"agree": 3, "disagree": 1}, "on_each_pair's_order": {"agree": 6, "disagree": 0}}, "PBE0-D3(BJ) against ωB97M-V": {"on_each_member's_sign": {"agree": 3, "disagree": 0, "too_close_to_tell": 1}, "on_each_pair's_order": {"agree": 6, "disagree": 0}, "mean_difference": 2.47, "mean_absolute_difference_as_percent_of_the_mean_size": 10.9, "mean_absolute_difference_in_changes_between_members_as_percent_of_their_mean_size": 8.1}, "r²SCAN-D4 against ωB97M-V": {"on_each_member's_sign": {"agree": 3, "disagree": 0, "too_close_to_tell": 1}, "on_each_pair's_order": {"agree": 6, "disagree": 0}, "mean_difference": -2.15, "mean_absolute_difference_as_percent_of_the_mean_size": 11.0, "mean_absolute_difference_in_changes_between_members_as_percent_of_their_mean_size": 8.7}, "ωB97M(2) against ωB97M-V": {"on_each_member's_sign": {"agree": 3, "disagree": 0, "too_close_to_tell": 1}, "on_each_pair's_order": {"agree": 6, "disagree": 0}, "mean_difference": 1.55, "mean_absolute_difference_as_percent_of_the_mean_size": 6.7, "mean_absolute_difference_in_changes_between_members_as_percent_of_their_mean_size": 2.4}, "CCSD(T) against ωB97M-V": {"on_each_member's_sign": {"agree": 3, "disagree": 0, "too_close_to_tell": 1}, "on_each_pair's_order": {"agree": 6, "disagree": 0}, "mean_difference": 7.47, "mean_absolute_difference_as_percent_of_the_mean_size": 32.3, "mean_absolute_difference_in_changes_between_members_as_percent_of_their_mean_size": 10.3}}}, {"quantity": "the saddle point's enthalpy over the separate reactants at 298 K, in kJ/mol", "methods_and_checks": ["Single points, in Gaussian bases, on PBE0-D3(BJ) structures, with shared vibrational and spin–orbit terms. CCSD(T) is in a triple-zeta basis, with MP2's correction to quadruple zeta. A member may never have been made. The check that follows covers only the members that are marked as within it. A check on 9 measured activation energies (of β-hydride elimination from alkyls of B, Al and Ga, and of the decay of SiH4, Si2H6 and GeH4) missed its marks, as only 5 gave a saddle in PBE0. With ωB97M-V added for such saddles, 9 of the same cases give one, and ωB97M-V is off by a mean of 10 kJ/mol (6.3%), and most on Si2H6, whose saddle lies under its products. Its changes between like molecules are 83% off, and too few are clear for a verdict. Any complex of the two reactants isn't calculated here. Where a Lewis acid meets a base such as NH3 or H2O, the barrier from their complex can be higher by 100 kJ/mol or more."], "members": [{"member": "Zn(NEt2)2", "note": "The saddle lies below the separate reactants, which first bind to each other. In enthalpy the saddle lies below the separate products, so parting those takes more than this barrier.", "ωB97M-V": -21.2, "PBE0-D3(BJ)": -26.4, "r²SCAN-D4": -31.3, "ωB97M(2)": -19.7, "CCSD(T)": -25.3}, {"member": "Se(NEt2)2", "ωB97M-V": 125.3, "PBE0-D3(BJ)": 110.4, "r²SCAN-D4": 90.1, "ωB97M(2)": 123.6, "CCSD(T)": 127.4}, {"member": "Te(NEt2)2", "ωB97M-V": 32.9, "PBE0-D3(BJ)": 22.3, "r²SCAN-D4": 13.6, "ωB97M(2)": 33.3, "CCSD(T)": 36.1}], "agreement": {"margin": 4.0, "all methods": {"on_each_member's_sign": {"agree": 3, "disagree": 0}, "on_each_pair's_order": {"agree": 3, "disagree": 0}}, "PBE0-D3(BJ) against ωB97M-V": {"on_each_member's_sign": {"agree": 3, "disagree": 0}, "on_each_pair's_order": {"agree": 3, "disagree": 0}, "mean_difference": -10.2, "mean_absolute_difference_as_percent_of_the_mean_size": 17.1, "mean_absolute_difference_in_changes_between_members_as_percent_of_their_mean_size": 6.6}, "r²SCAN-D4 against ωB97M-V": {"on_each_member's_sign": {"agree": 3, "disagree": 0}, "on_each_pair's_order": {"agree": 3, "disagree": 0}, "mean_difference": -21.5, "mean_absolute_difference_as_percent_of_the_mean_size": 36.0, "mean_absolute_difference_in_changes_between_members_as_percent_of_their_mean_size": 17.1}, "ωB97M(2) against ωB97M-V": {"on_each_member's_sign": {"agree": 3, "disagree": 0}, "on_each_pair's_order": {"agree": 3, "disagree": 0}, "mean_difference": 0.0667, "mean_absolute_difference_as_percent_of_the_mean_size": 2.0, "mean_absolute_difference_in_changes_between_members_as_percent_of_their_mean_size": 2.2}, "CCSD(T) against ωB97M-V": {"on_each_member's_sign": {"agree": 3, "disagree": 0}, "on_each_pair's_order": {"agree": 3, "disagree": 0}, "mean_difference": 0.4, "mean_absolute_difference_as_percent_of_the_mean_size": 5.2, "mean_absolute_difference_in_changes_between_members_as_percent_of_their_mean_size": 5.0}}}]}